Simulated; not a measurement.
{"formula": "TlSe", "space_group": "I4/mcm", "property": "sound speeds, the Debye temperature, and rough estimates of the thermal conductivity", "method": {"name": "Christoffel's equation for sound, starting from the crystal as relaxed in revPBE+D3", "program": "dft", "run_in": "revPBE+D3", "by_quantity": ["Debye temperature, longitudinal speed of sound, transverse speed of sound: revPBE+D3, from the elastic constants"], "in_general": "The elastic constants, from strained cells in the ground state's own method, give the speeds and the Debye temperature. Cahill's model gives the conductivity of a glass, and Slack's formula a rough one for the crystal, with no scattering calculated and the anharmonicity guessed from Poisson's ratio. In our test on 51 measured crystals, with r²SCAN's elastic constants, Slack's was typically off by a factor of 2.6, either way. The ground state's own program gives the stresses. Our own scripts fit the elastic constants to them, and apply the published formulas."}, "structure": {"cell": {"a": 7.965, "c": 7.024}, "sites": [["Tl", "4a", 0, 0, 0.25], ["Tl", "4b", 0, 0.5, 0.25], ["Se", "8h", 0.1841, 0.6841, 0]], "relaxed_in": "revPBE+D3", "starting_structure": "a measured one from the Crystallography Open Database"}, "values": {"longitudinal_sound_speed_of_a_polycrystal_in_km/s": 2.37, "shear_sound_speed_of_a_polycrystal_in_km/s": 1.35, "Debye_mean_of_the_sound_speeds_in_km/s": 1.49, "highest_sound_speed_in_any_direction_in_km/s": 2.81, "lowest_sound_speed_in_any_direction_in_km/s": 1.28, "acoustic_impedance_of_a_polycrystal_in_MRayl": 20.0, "Debye_temperature_from_the_elastic_constants_in_K": 146, "least_lattice_thermal_conductivity_at_300_K_by_Cahill's_model_in_W/(m_K)": 0.3, "lattice_thermal_conductivity_at_300_K_by_Slack's_formula_in_W/(m_K)": null}, "notes_on_the_results": {"notes": ["Sound, from the elastic constants by the DFT code's revPBE+D3: in a polycrystal 2.37 km/s lengthwise and 1.35 in shear, from a bulk modulus of 27.0 GPa, a shear modulus of 15.3 GPa and a density of 8.45 g/cm³. Its acoustic impedance is 20.0 MRayl.", "The three waves' speeds in km/s are 2.26, 1.31 and 1.30 along a; 2.81, 1.30 and 1.30 along c. Over all directions they range from 1.28 to 2.81.", "Debye temperature: 146 K, from a mean speed of 1.49 km/s, which is over the single crystal's directions and weights the slowest waves most.", "Cahill's model gives 0.30 W/(m K) at 300 K for the conductivity that its lattice would have as a glass, which is roughly the least that it could have.", "In revPBE+D3 it is a metal, whose electrons carry and scatter heat, so Slack's estimate is left out."]}, "run_times": {"this_calculation": ["revPBE+D3 relaxation in a fixed cell for the elastic constants, 4 runs (8 atoms, 10×10×10 k-mesh): from 54 s (5 steps) to 90 s (4 steps) on 16 vCPUs (AMD EPYC), summing to 4.6 min."]}}